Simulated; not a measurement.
{"fragment": "MoBr4", "formula": "MoBr4", "covered_by": "Br*, 10 in the cell, or 7.4 a nm²", "face": "Mo₃Si(110)", "about": "Part of a network of reactions for the thermal atomic layer deposition of Mo3Si on itself. The slab was cut from the crystal at rev-vdW-DF2's lattice (a = 4.891 Å), and is 6.7 Å thick, with its lowest 44% of atoms held and Si outermost. In rev-vdW-DF2 it had the lowest surface energy of 15 endings of 5 low-index faces that aren't polar, each in its smallest cell, at chemical potentials midway between those of the film's equilibria with its two neighbouring solids. In rev-vdW-DF2's tests of this slab with Cl, CO and an adatom, a finer k-mesh than the energies' moved an energy of adsorption by up to 0.008 eV (0.5%), a wider cell (where the site was the same) by 0.005 eV (0.3%), and more held layers by 0.05 eV (3.1%), where the percentages are of those energies' mean size.", "method": "Plane-wave PAW DFT in our DFT code. rev-vdW-DF2 made the structures and vibrations, from starts that learned potentials proposed, and r²SCAN+rVV10, optB88-vdW and RPBE are single points on those structures. optB88-vdW is close kin to rev-vdW-DF2, so their agreement shows little. RPBE has no dispersion, so it binds large fragments too weakly, to the slab and to each other. A star marks what is adsorbed. Energies are electronic, with no zero-point energy unless they say so. PET-MAD ran with D3 dispersion. The slab is Mo48Si24, with its lowest 32 atoms held, in a cell of 1.35 nm² by 27.5 Å, with a dipole correction. Its k-mesh is 2×2 shifted for structures and 3×3 shifted for energies, which are extrapolated from a Gaussian smearing of 0.2 eV. Each energy had a search for lower electronic states. rev-vdW-DF2's also tested for a magnet, and the other methods have spin only where it found one. In a bond or a structure the slab's atoms are marked (s) and the layer's (l), and z is from the slab's highest atom under the layer alone. Atoms count as bonded within 1.22 times the sum of their covalent radii plus 0.1 Å, and hollows of different stacking aren't told apart. Wavenumbers are with the slab held still, so by the reduced mass the stretch of a bond to one of its atoms is too low, by up to about half where that atom is much the lighter. The layer is held still too, so the stretch of a heavy atom's bond to one of its light atoms can be several times too low. The layer's copies are spectators, and whatever the equation names is added to them. Every structure has that same count, which stay whole on the slab but are arranged anew, and its energy is taken against the layer alone, as its own search arranged it, which needn't be the lowest way. What is added can squeeze the spectators into the rest of a small cell, which can cost more than on a wide face at this coverage. Only a metal atom that is added, bare or in a complex, may bond to spectators, and not if one of its ligands is their like. Any other bond to one counts as another species, and so as another step. Whether such a layer would form, or last at a process's temperature, isn't tested here.", "the_layer_alone_in_rev-vdW-DF2": {"copies_by_their_bonds": {"Br to 1 Mo and 1 Si": 6, "Br to 1 Mo": 2, "Br to 1 Si": 2}}, "known_errors": ["Against 9 binding energies of H, O and small molecules on Ru, Rh and Ir, derived from measurements, the mean absolute error was 0.33 eV (29% of the mean size) in rev-vdW-DF2, 0.49 (43%) in r²SCAN+rVV10, 0.33 (29%) in optB88-vdW and 0.29 (25%) in RPBE. In rev-vdW-DF2, all of them were too strong. RPBE's error is mostly that of NH₃ and two alkanes, which it binds too weakly or not at all. In rev-vdW-DF2, 7 differences between them of over 0.2 eV (0.61 on average) were 25% off, and 100% had the right sign. So rev-vdW-DF2 missed our pass mark (0.2 eV and 25%, with differences under 50% off and 85% right in sign). Trends between faces are barely tested. No measured case had a halogen, a precursor or a large ligand, or was on Mo or a compound.", "In all 26 whole reactions that were checked against tabulated enthalpies (of metal halides, carbonyls and RuO₄), all four methods put the way from the gaseous precursor to the film too far uphill, by a mean 1.6 to 1.9 eV a molecule (47% to 57% of the mean size). Their spread doesn't show this error, and how it's shared among the steps is unknown.", "That check is of clean faces. Among spectators only two values were checked, water's binding among O on Ru and CO's barrier to burning among O on Rh (with 0.44 of a layer, against the measured 0.5), and the mean absolute error was 0.18 eV (20% of the mean size) in rev-vdW-DF2, 0.33 (37%) in r²SCAN+rVV10, 0.18 (21%) in optB88-vdW and 0.27 (30%) in RPBE. These are too few for a pass.", "A lower arrangement may exist. A fragment that is no step's reactant has seldom had such a start.", "Of 161 random states and tops on covered faces, a search twice as long from another seed found one lower by over 0.1 eV for 29 (18%), by 1.12 eV at most, and only a higher one for 25. It found one for 1 of the 2 that had none.", "In 14 random cases with no spin in the narrower cells, VASP's r²SCAN+rVV10 gave the saddles' heights over their two ends within 0.008 eV of this program's on average (1.0% of their mean size), and 0.04 eV at worst."], "search": "The learned potential PET-MAD relaxed 56 starts, and then 32 changes to the lowest. The starts brought the free molecule down onto the layer or into a hole in it, or took its poses from the clean face, so a lower form may lie behind a barrier. Some were set aside, as it bonded to a spectator (19 starts); a spectator rose out of contact with the slab (3 starts); two spectators came within bonding distance (1 start); one of the slab's atoms left its site (1 start). Another learned potential relaxed the lowest again. DFT relaxed 5 of the proposed structures.", "reaction": "MoBr4(g) → MoBr4*", "its_energy_eV": {"covered": {"rev-vdW-DF2": -0.44, "r²SCAN+rVV10": -0.51, "optB88-vdW": -0.61, "RPBE": 0.26, "range": "0.87 eV, 191% of their mean size (0.17 eV without RPBE)", "signs": "differ, but only by RPBE's"}, "clean": {"rev-vdW-DF2": -3.6, "r²SCAN+rVV10": -3.33, "optB88-vdW": -3.52, "RPBE": -1.73}}, "rise_from_the_clean_face_eV": {"rev-vdW-DF2": 3.16, "r²SCAN+rVV10": 2.82, "optB88-vdW": 2.91, "RPBE": 1.99, "range": "1.17 eV, 43% of their mean size (0.34 eV without RPBE)", "signs": "agree"}, "in_rev-vdW-DF2": {"bonded": "it lies clear of the slab", "bonded_on_the_clean_face": "Mo to 3 Mo and 1 Si; Br to 1 Mo (×2); Br to 1 Si (×2)", "bonds_to_the_slab_Å": "none, and the nearest contact is 4.80 Å", "own_bonds_Å": {"Mo1–Br2": 2.38, "Mo1–Br3": 2.38, "Mo1–Br4": 2.38, "Mo1–Br5": 2.38}, "bader_charge_e": 0.04, "bader_charges_e": {"Mo1": 1.45, "Br2": -0.35, "Br3": -0.36, "Br4": -0.35, "Br5": -0.35}, "work_function_eV": {"the_layer_alone": 5.41, "with_it": 5.28}, "moment_of_the_cell_μB": 1.96, "wavenumbers_cm-1": "9 9 17 20 23 24 58 60 61 65 66 225 306 310 312", "to_the_nearest_spectators_Å": ["Br2–Br(l) 3.77", "Br2–Br(l) 3.83", "Br5–Br(l) 3.84"], "structure_Å": "Mo1 0.00 0.00 5.59; Br2 -0.55 1.99 4.40; Br3 0.02 0.47 7.93; Br4 2.17 -0.70 4.91; Br5 -1.61 -1.69 5.13; Br(l) 2.08 1.61 1.73; Br(l) -2.05 4.28 1.72; Br(l) 0.15 -1.66 1.71"}, "notes": ["MoBr4* is bound differently on the clean face (Mo to 3 Mo and 1 Si; Br to 1 Mo (×2); Br to 1 Si (×2)), so the two faces' values are of unlike states."], "doubts": ["Some of these results are doubtful; see the notes after them."], "notes_on_the_results": {"doubts": ["On PET-MAD 58 of 112 starts of MoBr4* on the clean face broke up, so it may split as it lands. Its state is only the lowest that stayed whole."]}, "run_times": ["a search for a fragment's layers with the learned potential PET-MAD (92 atoms): 2,892 s on 16 vCPUs (AMD EPYC).", "anneals by molecular dynamics, and relaxations with a learned potential, and not DFT (82 atoms): 86 s on one shared H100.", "relaxations with a learned potential, and not DFT, 2 runs (82 to 87 atoms): 2 to 3 s each on one shared H100.", "rev-vdW-DF2 relaxation of a slab in our DFT code, 9 runs (82 to 87 atoms): 75 to 658 s each on 16 vCPUs (AMD EPYC, Intel Xeon).", "rev-vdW-DF2 single point on a slab in our DFT code, with a search for lower electronic states, 4 runs (82 to 87 atoms): 53 to 389 s each on 16 vCPUs (AMD EPYC, Intel Xeon).", "a search for a fragment's poses with the learned potential PET-MAD (77 atoms): 1,375 s on 16 vCPUs (AMD EPYC).", "a search for a fragment's poses among spectators with the learned potential PET-MAD (87 atoms): 495 s on 16 vCPUs (Intel Xeon).", "r²SCAN+rVV10 single point on a slab in our DFT code, with a search for lower electronic states, 2 runs (82 to 87 atoms): 157 to 334 s each on 16 vCPUs (AMD EPYC).", "optB88-vdW single point on a slab in our DFT code, with a search for lower electronic states, 2 runs (82 to 87 atoms): 193 to 547 s each on 16 vCPUs (Intel Xeon).", "RPBE single point on a slab in our DFT code, with a search for lower electronic states, 2 runs (82 to 87 atoms): 39 to 217 s each on 16 vCPUs (AMD EPYC).", "rev-vdW-DF2 force constants of an adsorbate by finite differences in our DFT code (87 atoms): 738 s on 16 vCPUs (AMD EPYC)."]}